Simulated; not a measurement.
{"formula": "C10H8N2O5", "space_group": "Ima2", "property": "relaxed structure and formation energy", "method": {"name": "r²SCAN+rVV10", "program": "dft", "known_error": "On molecular and organic crystals with hydrogen in our tests, none with a Hubbard U, it put 14 formation energies 0.1 eV per atom below their measured enthalpies, and made volumes 5% too small, on average. Its competing phases and elements may have used any of our builds. Put on one zero, their energies agreed within 0.13 meV per atom in nine of ten, but about one magnetic run in fifty ended in another state."}, "notes": ["The hull is built from a list of measured and predicted phases of these elements, in the same method. Most of those were relaxed by a learned potential and then loosely by DFT, which in a few left the potential's cell as it was.", "The formation energy leaves out zero-point energy, which matters with so much hydrogen, and in our tests those of compounds rich in N–H bonds lay 0.06 to 0.19 eV per atom below their measured enthalpies.", "The cohesive energy is relative to free atoms, and not to free molecules.", "An organic compound can lie far above the hull and still keep, since its bonds change only over high barriers.", "The groups are judged by their atoms' distances, and leave out bonds to metals.", "A label such as C1 counts that element's sites, in the structure's order.", "The formation energy is relative to graphite, H₂ molecules, O₂ molecules and N₂ molecules.", "Our list of phases has no other structure of this formula, so none was compared."], "caution": "Some of these results are doubtful; see the notes after them.", "structure": {"cell": {"a": 5.959, "b": 9.065, "c": 17.509}, "sites": [["C", "4b", 0.25, 0.039, 0], ["C", "4b", 0.25, 0.1361, 0.0693], ["C", "4b", 0.25, 0.1694, 0.9535], ["C", "4b", 0.25, 0.2327, 0.518], ["C", "4b", 0.25, 0.5579, 0.2407], ["C", "4b", 0.25, 0.5735, 0.8444], ["C", "4b", 0.25, 0.6092, 0.166], ["C", "4b", 0.25, 0.6567, 0.3014], ["C", "4b", 0.25, 0.6937, 0.786], ["C", "4b", 0.25, 0.7403, 0.6537], ["H", "4b", 0.25, 0.0595, 0.7523], ["H", "4b", 0.25, 0.207, 0.3634], ["H", "4b", 0.25, 0.5336, 0.1179], ["H", "4b", 0.25, 0.5302, 0.9584], ["H", "4b", 0.25, 0.5355, 0.7], ["H", "4b", 0.25, 0.617, 0.3598], ["H", "4b", 0.25, 0.6899, 0.5973], ["H", "4b", 0.25, 0.7198, 0.9339], ["O", "4b", 0.25, 0.0565, 0.3208], ["O", "4b", 0.25, 0.0971, 0.5277], ["O", "4b", 0.25, 0.1194, 0.1392], ["O", "4b", 0.25, 0.1854, 0.8793], ["O", "4b", 0.25, 0.596, 0.488], ["N", "4b", 0.25, 0.6124, 0.917], ["N", "4b", 0.25, 0.6477, 0.713]], "relaxed_in": "r²SCAN+rVV10", "before_relaxation": {"source": "a measured one from the Crystallography Open Database", "space_group": "Ima2", "cell": {"a": 6.302, "b": 9.076, "c": 17.531}, "sites": [["C", "4b", 0.25, 0.0388, 0], ["C", "4b", 0.25, 0.134, 0.0697], ["C", "4b", 0.25, 0.1674, 0.9541], ["C", "4b", 0.25, 0.2346, 0.518], ["C", "4b", 0.25, 0.5571, 0.2404], ["C", "4b", 0.25, 0.5754, 0.845], ["C", "4b", 0.25, 0.6084, 0.167], ["C", "4b", 0.25, 0.6553, 0.3012], ["C", "4b", 0.25, 0.6958, 0.7863], ["C", "4b", 0.25, 0.7418, 0.6551], ["H", "4b", 0.25, 0.0438, 0.7496], ["H", "4b", 0.25, 0.2287, 0.3691], ["H", "4b", 0.25, 0.5433, 0.126], ["H", "4b", 0.25, 0.5483, 0.9519], ["H", "4b", 0.25, 0.555, 0.7034], ["H", "4b", 0.25, 0.6209, 0.3511], ["H", "4b", 0.25, 0.7048, 0.6056], ["H", "4b", 0.25, 0.7063, 0.9288], ["O", "4b", 0.25, 0.0535, 0.3208], ["O", "4b", 0.25, 0.1004, 0.5274], ["O", "4b", 0.25, 0.117, 0.1385], ["O", "4b", 0.25, 0.1833, 0.8798], ["O", "4b", 0.25, 0.5964, 0.4889], ["N", "4b", 0.25, 0.6144, 0.9168], ["N", "4b", 0.25, 0.6502, 0.7138]]}}, "values": {"formation_energy_eV_per_atom": -0.374, "energy_above_hull_meV_per_atom": 262, "cohesive_energy_eV_per_atom": 5.16, "band_gap_eV": 1.38, "gap_is_direct": true, "least_direct_gap_eV": 1.38, "density_g_per_cm3": 1.66, "volume_Å3_per_atom": 9.46, "magnetic_order": "none", "covalent_groups_of_non_metals_per_formula_unit": {"C4HO4": 1, "C6H7N2O": 1}, "dimensions_of_bonding": 0, "is_polar": true, "nearest_neighbours_Å": {"H–O": 1.01, "H–N": 1.02, "C–H": 1.08, "C–O": 1.23, "C–N": 1.32}, "neighbours": {"C1, C2, C3 and C4": "1 O at 1.23 to 1.31 Å and 2 C at 1.44 to 1.50 Å", "C5, C7 and C8": "1 H at 1.08 Å and 2 C at 1.38 to 1.39 Å (C–C–C 119 to 120°)", "C6": "1 O at 1.25 Å, 1 N at 1.32 Å (O–C–N 125°) and 1 C at 1.49 Å", "C9": "1 N at 1.34 Å and 2 C at 1.38 and 1.49 Å", "C10": "1 H at 1.09 Å, 1 N at 1.34 Å and 1 C at 1.38 Å (N–C–C 120°)", "H1, H3, H6 and H7": "1 C at 1.08 to 1.09 Å", "H2": "1 O at 1.01 Å, facing 1 O at 1.56 Å (O–H···O 167°)", "H4": "1 N at 1.04 Å, facing 1 O at 1.67 Å (N–H···O 178°)", "H5 and H8": "1 N at 1.02 to 1.04 Å, facing 1 O at 1.76 to 1.92 Å (N–H···O 155 to 167°)", "O1, O2, O3 and O5": "1 C at 1.23 to 1.25 Å", "O4": "1 H at 1.01 Å and 1 C at 1.31 Å", "N1": "2 H at 1.02 and 1.04 Å (119° apart) and 1 C at 1.32 Å", "N2": "1 H at 1.04 Å and 2 C at 1.34 Å (C–N–C 123°)"}, "lowest_mixture_of_other_formulas": [{"formula": "NH4HCO3", "space_group": "Pccn", "share_of_atoms": 0.6, "formation_energy_eV_per_atom": -0.965, "structure_is_from": "the Materials Project"}, {"formula": "C", "share_of_atoms": 0.32}, {"formula": "C3H3O3N3", "space_group": "C2/c", "share_of_atoms": 0.08, "formation_energy_eV_per_atom": -0.711, "structure_is_from": "the Materials Project"}], "energy_above_that_mixture_meV_per_atom": 262}, "measured": ["Measured at an unlisted temperature: a = 6.302 Å, b = 9.076 Å and c = 17.531 Å (Acta Crystallographica C, 2004; COD 2014162). The relaxed volume is 5.7% smaller. In the measured cell, the relaxed fractional coordinates put every atom but H within 0.04 Å of its measured place, and every H within 0.22 Å. A measured place of H is often rough, above all where it was found with X-rays, which hardly see H and put it too near the atom that it is bonded to."], "notes_on_the_results": {"notes": ["DFT reaches this structure both by itself and after a learned potential has taken the relaxation's first steps. No distortion of lower symmetry was looked for, except any that an order of spins or orbitals brings, so the crystal may be unstable against one.", "Its volume ends 6% smaller than in the measured structure from which it began. The calculation leaves out thermal and zero-point expansion.", "The strongest bonds, judged by their lengths, form separate C₆H₇ON₂ and C₄HO₄ groups, and the shortest contact between those is H–O at 1.56 Å. Between atoms other than H it is O–O at 2.55 Å.", "No moments survive from a start with parallel spins.", "The band gap is direct, at the zone-boundary point k = (0, 0.5, 0.5). Here k is in the reciprocal axes of the conventional cell.", "In our tests on crystals of molecules, so narrow a gap in r²SCAN+rVV10 was typically 25 to 40% narrower than HSE06's, which may itself be too narrow."]}, "run_times": {"relaxation_and_ground_state": ["The learned potential PET-MAD, first guess at the structure, which DFT may not use (50 atoms): 40 s on 4 vCPUs (AMD EPYC).", "r²SCAN+rVV10 single point, 2 runs (50 atoms, 24 k-points, spin-polarised): 15 to 17 s each on 16 vCPUs (AMD EPYC).", "r²SCAN+rVV10 relaxation, 4 runs (50 atoms): from 13 s (16 k-points, 6 steps) to 19 s (24 k-points, 11 steps) on 16 vCPUs (AMD EPYC), summing to 67 s.", "r²SCAN+rVV10 single point with band energies, 3 runs (50 atoms, 24 k-points): from 15 s (bands at 28 k-points) to 23 s (bands at 40 k-points) on 16 vCPUs, summing to 59 s.", "Together these used 45 vCPU-minutes."]}}